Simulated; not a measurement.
{"formula": "LiTaO3", "space_group": "P4/mbm", "property": "Bader charges", "method": {"name": "r²SCAN, with Bader's analysis of the density", "program": "our DFT code", "known_error": "In our tests on over 100 crystals, our DFT code's and VASP's mean charges of an element differed by 0.01 e in the median, and by about 0.3 e at most, in perchlorates, where our DFT code's match a calculation with all the electrons."}, "notes": ["A Bader charge is not an oxidation state: in a salt it's usually smaller, and in an alloy it also counts how the atoms share the space.", "Our own script averages the atoms' charges, and gives any maximum of the density on a bond between two like atoms of a non-metal or metalloid to those atoms.", "The values leave out spin–orbit coupling.", "The remaining notes are on the crystal's structure and ground state.", "The gap in r²SCAN is typically 20 to 30% too narrow, by our tests.", "With spin–orbit coupling a gap in r²SCAN is usually too narrow, so it needn't be nearer the real one than the gap without."], "structure": {"cell": {"a": 5.379, "c": 3.916}, "sites": [["Li", "2c", 0, 0.5, 0.5], ["Ta", "2a", 0, 0, 0], ["O", "2b", 0, 0, 0.5], ["O", "4g", 0.1785, 0.6785, 0]], "relaxed_in": "r²SCAN", "starting_structure": "a calculated one from the Alexandria database"}, "values": {"mean_charges_e": {"Li": 0.94, "Ta": 3.06, "O": -1.33}, "mean_basin_volumes_Å3": {"Li": 4.0, "Ta": 8.8, "O": 14.6}}, "ground_state": {"method": "r²SCAN", "program": "our DFT code", "energy_above_hull_meV_per_atom": 104, "magnetic_order": "none"}, "notes_on_the_results": {"notes": ["The remaining notes are on the crystal's structure and ground state.", "The crystal lies 104 meV per atom above another structure of this formula, a measured one (COD 2101846) in space group R3c."]}, "run_times": {"this_property": ["Our DFT code, r²SCAN single point with Bader charges (10 atoms, 320 k-points): 14 s on 4 vCPUs (Intel Xeon)."]}}